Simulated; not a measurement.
{"formula": "RbYCuSe3", "space_group": "P2_1/m", "property": "orbital make-up of the electronic states", "method": {"name": "r²SCAN+rVV10, with Löwdin's projections of the states", "program": "our DFT code", "known_error": "In our tests on 61 crystals, our DFT code and VASP agreed within 0.05 eV on a centre and 1 point on a share nine times in ten, but another choice of orbitals often changes a share by 10 to 60% of itself, and typically moves a centre by 0.1 eV, or by 0.3 for an early metal's d and 0.7 for a metal's p."}, "notes": ["Our DFT code projects the states on free atoms' orbitals, made orthogonal by Löwdin's method, and our own script averages over energy, so counts and shares are approximate.", "A shell's centre is the mean energy of the middle 80% of its filled states, over all its element's atoms, and its marks are the means around their 10% and 90% points. Its count includes its share of the bonds, so a formally empty shell has one too.", "Energies are from the Fermi level, and states are counted down to −12 eV, or −17 for Rb 4p, Y 4d and Se 4p. A shell may have gaps between its marks, so its centre is a mean and needn't be a level. Weight in a distant band can pull a mark far out, and the centre too.", "Densities of states are of both spins, and are converged to about 5%, except beside narrow peaks and in dips. Those at the Fermi level are averaged over about 0.1 eV, so beside a steep edge they take in its tail.", "The empty d shell of Rb isn't projected on, though those of Ca, Sr and Ba are. So the other atoms' figures take in part of that weight, and can read up to about a fifth higher than they would beside one of those three.", "The rest of the states lies in shells that aren't named, such as most elements' outer s, or in no orbital, as between the atoms. Most metals' empty p shells aren't projected on, so their neighbours' counts and shares take in part of that weight.", "The d shell of Y is wide enough to take in part of the neighbours' states, so its weight in the filled states and at the Fermi level can be too high.", "These states are calculated without spin–orbit coupling, which would split Rb 4p and Se 4p."], "values": {"filled_shells": {"Rb 4p": {"electrons_per_atom": 6.0, "centre_eV": -10.43, "lower_mark_eV": -10.7, "upper_mark_eV": -10.3}, "Y 4d": {"electrons_per_atom": 1.8, "centre_eV": null, "lower_mark_eV": null, "upper_mark_eV": -0.9}, "Cu 3d": {"electrons_per_atom": 9.6, "centre_eV": -2.44, "lower_mark_eV": -3.6, "upper_mark_eV": -0.8}, "Se 4p": {"electrons_per_atom": 4.8, "centre_eV": -1.96, "lower_mark_eV": -3.9, "upper_mark_eV": -0.4}}, "states_at_the_fermi_level_per_eV_per_atom": 0.6, "mean_states_per_eV_per_atom_in_ranges_from_the_fermi_level": {"−1.5 to 0 eV": 0.97, "−0.3 to 0 eV": 0.68, "0 to 0.3 eV": 0.43, "0 to 1.5 eV": 0.11}, "shares_at_the_fermi_level_percent": {"Se 4p": 68, "Cu 3d": 25, "Y 4d": 3, "the rest": 3}, "states_at_the_fermi_level_per_eV_per_atom_of_its_element": {"Y 4d": 0.12, "Cu 3d": 0.89, "Se 4p": 0.81}}, "structure": {"cell": {"a": 9.24, "b": 4.055, "c": 9.614, "beta": 109.55}, "sites": [["Rb", "2e", 0.2097, 0.25, 0.2452], ["Y", "2e", 0.6756, 0.25, 0.1406], ["Cu", "2e", 0.0826, 0.25, 0.6043], ["Se", "2e", 0.1107, 0.25, 0.8626], ["Se", "2e", 0.5293, 0.25, 0.8305], ["Se", "2e", 0.8121, 0.25, 0.4625]], "relaxed_in": "r²SCAN+rVV10", "starting_structure": "a calculated one from the Alexandria database"}, "ground_state": {"method": "r²SCAN+rVV10", "program": "our DFT code", "energy_above_hull_meV_per_atom": 53, "magnetic_order": "none"}, "notes_on_the_results": {"notes": ["Part of Y 4d lies far down, among the s bands, which pull its lower mark down to −10.8 eV, and can pull its centre too, which comes out at −2.78 eV, so neither is given as a value.", "Within 1.5 eV of the Fermi level the density of states, per eV and atom and averaged over about 0.1 eV, is highest (1.43) at −1.35 eV. Within 1.5 eV of the Fermi level it is lowest (0.000) at the upper end of that range."]}, "run_times": {"this_property": ["Our DFT code, r²SCAN+rVV10 single point with density of states (12 atoms, 144 k-points, 1,024-point k-mesh for the density of states): 1.7 min on 16 vCPUs (Intel Xeon)."]}}